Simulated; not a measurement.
{"formula": "K3Sc2SbTe6", "space_group": "C2/m", "property": "Bader charges", "method": {"name": "r²SCAN+rVV10, with Bader's analysis of the density", "program": "our DFT code", "known_error": "In our tests on over 100 crystals, our DFT code's and VASP's mean charges of an element differed by 0.01 e in the median, and by about 0.3 e at most, in perchlorates, where our DFT code's match a calculation with all the electrons."}, "notes": ["A Bader charge is not an oxidation state: in a salt it's usually smaller, and in an alloy it also counts how the atoms share the space.", "Our own script averages the atoms' charges, and gives any maximum of the density on a bond between two like atoms of a non-metal or metalloid to those atoms.", "The values leave out spin–orbit coupling.", "The remaining notes are on the crystal's structure and ground state.", "The gap in r²SCAN+rVV10 is typically 20 to 30% too narrow, by our tests.", "With spin–orbit coupling a gap in r²SCAN+rVV10 is usually too narrow, so it needn't be nearer the real one than the gap without."], "values": {"mean_charges_e": {"K": 0.78, "Sc": 1.72, "Sb": 0.76, "Te": -1.09}, "mean_basin_volumes_Å3": {"K": 22.3, "Sc": 12.2, "Sb": 24.5, "Te": 46.8}}, "structure": {"cell": {"a": 7.535, "b": 13.063, "c": 8.437, "beta": 107.38}, "sites": [["K", "2a", 0, 0, 0], ["K", "4g", 0, 0.3368, 0], ["Sc", "4h", 0, 0.1671, 0.5], ["Sb", "2d", 0, 0.5, 0.5], ["Te", "4i", 0.2242, 0, 0.7012], ["Te", "8j", 0.2388, 0.3287, 0.7024]], "relaxed_in": "r²SCAN+rVV10", "starting_structure": "a calculated one from the Alexandria database"}, "ground_state": {"method": "r²SCAN+rVV10", "program": "our DFT code", "energy_above_hull_meV_per_atom": 1, "magnetic_order": "none"}, "run_times": {"this_property": ["Our DFT code, r²SCAN+rVV10 single point with Bader charges (12 atoms, 100 k-points): 12 s on 16 vCPUs (AMD EPYC)."]}}